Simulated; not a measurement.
{"formula": "C5H8CuO5", "space_group": "P2_1/c", "property": "one free layer's structure and bands, and the energy to peel it off the crystal", "method": {"name": "r²SCAN+rVV10, with HSE06 for the gap that is marked so", "program": "dft", "known_error": "Layers with moments or a Hubbard U are all but untested against measurement, and in our tests of r²SCAN+rVV10 on others its exfoliation energies lay within the wide scatter of measurements for three crystals and 35% under the one measurement for a fourth, the gaps of 11 monolayers were on average a fifth narrower than tunnelling spectra give on a substrate (which itself narrows them), and the ionisation energies of three dichalcogenides were within 0.15 eV of the usual values on a substrate, so that with the narrow gaps their affinities came out 0.4 to 0.6 eV too large, while wide-gap BN's ionisation energy was 1.5 eV too small. Those tests were all without HSE06."}, "notes": ["X lies along the layer's a, and Y along its b.", "The layer's values leave out spin–orbit coupling.", "The free layer keeps the order of spins that it has within the crystal, and no other was tried.", "The shortest contact between the crystal's layers is H–H.", "The layer was relaxed with about 14 Å of vacuum between its images, keeping its symmetry, and wasn't tested for distortions or unstable vibrations. Its cell is converged to about 0.3% by its stress, with any steps made between relaxations in fixed cells.", "The space group and the ground state are the bulk crystal's, as are the sizes of the errors in the later notes, though their warnings about the method hold for the layer too.", "The remaining notes are on the crystal's structure and ground state.", "r²SCAN binds monovalent Cu in oxides too weakly against divalent Cu and the metal, by about 0.1 eV for each Cu atom in our test against measurement. So it makes Cu₂O unstable against CuO and Cu, though the real one is stable.", "Without a U, the gap in r²SCAN+rVV10 of a compound with moments on an open d shell can be several times too narrow.", "r²SCAN+rVV10 can choose the wrong magnetic order, or give one to a crystal that really has none."], "caution": "Some of these results are doubtful; see the notes after them.", "structure": {"free_layer": {"layer_group_in_its_standard_setting": "p2_1/b11", "cell": {"a": 8.534, "b": 9.206, "gamma": 90.0}, "columns": ["element", "x", "y", "height_Å", "moment_within_its_sphere_μB"], "atoms": [["Cu", 0.1306, 0.3351, -1.364, 0.69], ["Cu", 0.3694, 0.8351, -1.364, 0.69], ["Cu", 0.6306, 0.1649, 1.364, 0.69], ["Cu", 0.8694, 0.6649, 1.364, 0.69], ["H", 0.5165, 0.5938, -4.36, 0.0], ["H", 0.9835, 0.0938, -4.36, 0.0], ["H", 0.6928, 0.6702, -3.743, 0.0], ["H", 0.8072, 0.1702, -3.743, 0.0], ["H", 0.5114, 0.7565, -3.415, 0.0], ["H", 0.9886, 0.2565, -3.415, 0.0], ["H", 0.5818, 0.3528, -3.245, 0.0], ["H", 0.9182, 0.8528, -3.245, 0.0], ["H", 0.7391, 0.9329, -2.729, 0.0], ["H", 0.7609, 0.4329, -2.729, 0.0], ["H", 0.0954, 0.5954, -1.614, 0.0], ["H", 0.4046, 0.0954, -1.614, 0.0], ["H", 0.6371, 0.348, -1.544, 0.0], ["H", 0.8629, 0.848, -1.544, 0.0], ["H", 0.5792, 0.0384, -1.31, 0.0], ["H", 0.9208, 0.5384, -1.31, 0.0], ["H", 0.0792, 0.4616, 1.31, 0.0], ["H", 0.4208, 0.9616, 1.31, 0.0], ["H", 0.1371, 0.152, 1.544, 0.0], ["H", 0.3629, 0.652, 1.544, 0.0], ["H", 0.5954, 0.9046, 1.614, 0.0], ["H", 0.9046, 0.4046, 1.614, 0.0], ["H", 0.2391, 0.5671, 2.729, 0.0], ["H", 0.2609, 0.0671, 2.729, 0.0], ["H", 0.0818, 0.1472, 3.245, 0.0], ["H", 0.4182, 0.6472, 3.245, 0.0], ["H", 0.0114, 0.7435, 3.415, 0.0], ["H", 0.4886, 0.2435, 3.415, 0.0], ["H", 0.1928, 0.8298, 3.743, 0.0], ["H", 0.3072, 0.3298, 3.743, 0.0], ["H", 0.0165, 0.9062, 4.36, 0.0], ["H", 0.4835, 0.4062, 4.36, 0.0], ["C", 0.5694, 0.6514, -3.52, 0.0], ["C", 0.9306, 0.1514, -3.52, 0.0], ["C", 0.6394, 0.4136, -2.45, 0.0], ["C", 0.8606, 0.9136, -2.45, 0.0], ["C", 0.5555, 0.5578, -2.243, 0.01], ["C", 0.9445, 0.0578, -2.243, 0.01], ["C", 0.1195, 0.0331, -1.975, 0.0], ["C", 0.3805, 0.5331, -1.975, 0.0], ["C", 0.6291, 0.6445, -1.075, 0.0], ["C", 0.8709, 0.1445, -1.075, 0.0], ["C", 0.1291, 0.8555, 1.075, 0.0], ["C", 0.3709, 0.3555, 1.075, 0.0], ["C", 0.6195, 0.4669, 1.975, 0.0], ["C", 0.8805, 0.9669, 1.975, 0.0], ["C", 0.0555, 0.9422, 2.243, 0.01], ["C", 0.4445, 0.4422, 2.243, 0.01], ["C", 0.1394, 0.0864, 2.45, 0.0], ["C", 0.3606, 0.5864, 2.45, 0.0], ["C", 0.0694, 0.8486, 3.52, 0.0], ["C", 0.4306, 0.3486, 3.52, 0.0], ["O", 0.1714, 0.9063, -2.108, 0.05], ["O", 0.3286, 0.4063, -2.108, 0.05], ["O", 0.0204, 0.5165, -1.771, 0.03], ["O", 0.4796, 0.0165, -1.771, 0.03], ["O", 0.206, 0.1401, -1.669, 0.05], ["O", 0.294, 0.6401, -1.669, 0.05], ["O", 0.5593, 0.756, -0.625, 0.07], ["O", 0.9407, 0.2559, -0.625, 0.07], ["O", 0.7417, 0.1035, -0.62, 0.01], ["O", 0.7583, 0.6035, -0.62, 0.01], ["O", 0.2417, 0.3965, 0.62, 0.01], ["O", 0.2583, 0.8965, 0.62, 0.01], ["O", 0.0593, 0.744, 0.625, 0.07], ["O", 0.4407, 0.2441, 0.625, 0.07], ["O", 0.706, 0.3599, 1.669, 0.05], ["O", 0.794, 0.8599, 1.669, 0.05], ["O", 0.5204, 0.9835, 1.771, 0.03], ["O", 0.9797, 0.4835, 1.771, 0.03], ["O", 0.6714, 0.5937, 2.108, 0.05], ["O", 0.8286, 0.0937, 2.108, 0.05]], "relaxed_in": "r²SCAN+rVV10"}, "bulk_crystal": {"cell": {"a": 8.591, "b": 8.476, "c": 9.25, "beta": 105.35}, "sites": [["Cu", "4e", 0.1683, 0.1326, 0.3745], ["H", "4e", 0.1467, 0.5802, 0.0712], ["H", "4e", 0.1856, 0.0952, 0.6392], ["H", "4e", 0.192, 0.6382, 0.395], ["H", "4e", 0.3265, 0.732, 0.0183], ["H", "4e", 0.4003, 0.5924, 0.4589], ["H", "4e", 0.4133, 0.5136, 0.8592], ["H", "4e", 0.444, 0.7013, 0.787], ["H", "4e", 0.4709, 0.0322, 0.7723], ["C", "4e", 0.1267, 0.6272, 0.6742], ["C", "4e", 0.2451, 0.1187, 0.0938], ["C", "4e", 0.2719, 0.5581, 0.6261], ["C", "4e", 0.2982, 0.6447, 0.4904], ["C", "4e", 0.4235, 0.5766, 0.759], ["O", "4e", 0.0725, 0.5553, 0.7709], ["O", "4e", 0.0681, 0.7445, 0.1182], ["O", "4e", 0.2031, 0.0199, 0.5645], ["O", "4e", 0.2104, 0.2071, 0.1916], ["O", "4e", 0.2628, 0.1703, 0.9718]], "relaxed_in": "r²SCAN+rVV10", "starting_structure": "a measured one from the Crystallography Open Database"}}, "values": {"exfoliation_energy_meV_per_Å2": 13.2, "exfoliation_energy_meV_per_atom": 14, "layer_band_gap_eV": 1.85, "layer_gap_is_direct": null, "layer_least_direct_gap_within_one_spin_eV": 1.86, "layer_least_direct_gap_at": "a point 0.5 of the way from Γ to X", "layer_band_gap_hse06_eV": 4.28, "layer_ionisation_energy_eV": 5.58, "layer_electron_affinity_eV": 3.73, "layer_magnetic_order": "ferromagnetic", "layer_net_moment_μB_per_formula_unit": 1.0, "layer_thickness_between_outermost_nuclei_Å": 8.72, "layer_strain_when_freed_percent": {"least": -0.5, "greatest": 0.7}, "layer_spacing_in_the_crystal_Å": 8.28, "shortest_contact_between_layers_Å": 2.24}, "ground_state": {"method": "r²SCAN+rVV10", "program": "dft", "energy_above_hull_meV_per_atom": 131, "magnetic_order": "ferromagnetic", "kind_of_order_is_decided_in_this_method": false}, "notes_on_the_results": {"notes": ["The layer's gap comes out indirect, with its valence top at Γ and its conduction bottom at a point 0.7 of the way from Γ to X, but by under 0.1 eV, too little for the method to settle.", "In HSE06, by the DFT code, at the same positions and without spin–orbit coupling, the layer's gap is 4.28 eV. The crystal's gap in HSE06 is 4.26 eV.", "The remaining notes are on the crystal's structure and ground state.", "The magnetic order is undecided, since the lowest states are too close to rank with confidence."]}, "run_times": {"this_property": ["r²SCAN+rVV10 single point, 9 runs (76 atoms, spin-polarised): from 21 s (36 k-points) to 35 s (9 k-points, cell with vacuum) on 16 vCPUs (AMD EPYC), summing to 4.0 min.", "r²SCAN+rVV10 relaxation in a fixed cell, 6 runs (76 atoms, spin-polarised): from 40 s (9 k-points, cell with vacuum, 7 steps) to 84 s (36 k-points, 8 steps) on 16 vCPUs (AMD EPYC), summing to 6.3 min.", "r²SCAN+rVV10 single point with band energies, 2 runs (76 atoms, 9 k-points, spin-polarised, cell with vacuum): 54 s (bands at 27 k-points) and 65 s (bands at 21 k-points) on 16 vCPUs (AMD EPYC).", "HSE06 single point with band energies, 2 runs (76 atoms, bands at 3 k-points, spin-polarised): 68 s (12 k-points) and 1.9 min (4 k-points, cell with vacuum) on 32 vCPUs (AMD EPYC).", "Together these used 4.9 vCPU-hours."]}}